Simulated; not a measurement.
{"formula": "Zr3NiGa3", "space_group": "C2/m", "property": "Bader charges", "method": {"name": "r²SCAN, with Bader's analysis of the density", "program": "our DFT code", "known_error": "In our tests on over 100 crystals, our DFT code's and VASP's mean charges of an element differed by 0.01 e in the median, and by about 0.3 e at most, in perchlorates, where our DFT code's match a calculation with all the electrons."}, "notes": ["Sites are numbered by element in the order of the structure's list, and are given only where an element's atoms differ by 0.05 e or more.", "A Bader charge is not an oxidation state: in a salt it's usually smaller, and in an alloy it also counts how the atoms share the space.", "Our own script averages the atoms' charges, and gives any maximum of the density on a bond between two like atoms of a non-metal or metalloid to those atoms.", "Electrons between the atoms, as in an electride, count as an atom's unless the density has a maximum there."], "values": {"mean_charges_e": {"Zr": 1.42, "Ni": -0.96, "Ga": -1.1}, "charges_of_unlike_sites_e": {"Zr1": 1.5, "Zr2": 1.34, "Zr3": 1.43, "Ga1": -0.61, "Ga2": -1.38, "Ga3": -1.31}, "mean_basin_volumes_Å3": {"Zr": 15.8, "Ni": 16.3, "Ga": 20.2}}, "structure": {"cell": {"a": 10.052, "b": 3.975, "c": 13.22, "beta": 109.5}, "sites": [["Zr", "4i", 0.0251, 0, 0.3787], ["Zr", "4i", 0.1059, 0, 0.9222], ["Zr", "4i", 0.2397, 0, 0.2303], ["Ni", "4i", 0.2619, 0, 0.6097], ["Ga", "4i", 0.3608, 0, 0.458], ["Ga", "4i", 0.3839, 0, 0.9247], ["Ga", "4i", 0.4744, 0, 0.7673]], "relaxed_in": "r²SCAN", "starting_structure": "a calculated one from the Alexandria database"}, "ground_state": {"method": "r²SCAN", "program": "our DFT code", "energy_above_hull_meV_per_atom": 37, "magnetic_order": "none"}, "run_times": {"this_property": ["Our DFT code, r²SCAN single point with Bader charges (14 atoms, 441 k-points): 28 s on 16 vCPUs (AMD EPYC)."]}}